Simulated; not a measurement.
{"formula": "TaVC2", "space_group": "R-3m", "property": "Bader charges", "method": {"name": "r²SCAN, with Bader's analysis of the density", "program": "our DFT code", "known_error": "In our tests on over 100 crystals, our DFT code's and VASP's mean charges of an element differed by 0.01 e in the median, and by about 0.3 e at most, in perchlorates, where our DFT code's match a calculation with all the electrons."}, "notes": ["A Bader charge is not an oxidation state: in a salt it's usually smaller, and in an alloy it also counts how the atoms share the space.", "Our own script averages the atoms' charges, and gives any maximum of the density on a bond between two like atoms of a non-metal or metalloid to those atoms.", "Electrons between the atoms, as in an electride, count as an atom's unless the density has a maximum there.", "The values leave out spin–orbit coupling.", "The remaining notes are on the crystal's structure and ground state.", "r²SCAN can give a metal moments that are too large, or that the real one lacks, and can choose the wrong order."], "caution": "The crystal's structure or ground state is in some doubt; see the notes after the results.", "values": {"mean_charges_e": {"Ta": 2.05, "V": 1.59, "C": -1.82}, "mean_basin_volumes_Å3": {"Ta": 10.3, "V": 7.8, "C": 11.2}}, "structure": {"cell": {"a": 3.074, "c": 14.85}, "sites": [["Ta", "3a", 0, 0, 0], ["V", "3b", 0, 0, 0.5], ["C", "6c", 0, 0, 0.2466]], "relaxed_in": "r²SCAN", "starting_structure": "a calculated one from the Alexandria database"}, "ground_state": {"method": "r²SCAN", "program": "our DFT code", "energy_above_hull_meV_per_atom": 62, "magnetic_order": "antiferromagnetic"}, "notes_on_the_results": {"notes": ["The remaining notes are on the crystal's structure and ground state.", "In its magnetic order, a distortion strains the crystal by up to 0.2%, which is averaged out in the structure that is given."]}, "run_times": {"this_property": ["Our DFT code, r²SCAN single point with Bader charges (8 atoms, 2,662 k-points, spin-polarised): 51 s on 16 vCPUs (AMD EPYC)."]}}